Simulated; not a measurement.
{"formula": "V3RuRh6", "space_group": "P2_1/m", "property": "orbital make-up of the electronic states", "method": {"name": "r²SCAN, with Löwdin's projections of the states", "program": "our DFT code", "known_error": "In our tests on 61 crystals, our DFT code and VASP agreed within 0.05 eV on a centre and 1 point on a share nine times in ten, but another choice of orbitals often changes a share by 10 to 60% of itself, and typically moves a centre by 0.1 eV, or by 0.3 for an early metal's d and 0.7 for a metal's p."}, "notes": ["Our DFT code projects the states on free atoms' orbitals, made orthogonal by Löwdin's method, and our own script averages over energy, so counts and shares are approximate.", "A shell's centre is the mean energy of the middle 80% of its filled states, over all its element's atoms, and its marks are the means around their 10% and 90% points. Its count includes its share of the bonds, so a formally empty shell has one too.", "Energies are from the Fermi level, and states are counted down to −12 eV, or −17 for V 3d. A shell may have gaps between its marks, so its centre is a mean and needn't be a level. Weight in a distant band can pull a mark far out, and the centre too.", "Densities of states are of both spins, and are converged to about 5%, except beside narrow peaks and in dips. Those at the Fermi level are averaged over about 0.1 eV, so beside a steep edge they take in its tail.", "The rest of the states lies in shells that aren't named, such as most elements' outer s, or in no orbital, as between the atoms. Most metals' empty p shells aren't projected on, so their neighbours' counts and shares take in part of that weight.", "The remaining notes are on the crystal's structure and ground state.", "r²SCAN can give a metal moments that are too large, or that the real one lacks, and can choose the wrong order."], "caution": "The crystal's structure or ground state is in some doubt; see the notes after the results.", "structure": {"cell": {"a": 7.156, "b": 4.284, "c": 9.322, "beta": 109.19}, "sites": [["V", "2e", 0.0875, 0.25, 0.2334], ["V", "2e", 0.3008, 0.25, 0.0299], ["V", "2e", 0.6932, 0.25, 0.6284], ["Ru", "2e", 0.9026, 0.25, 0.4336], ["Rh", "2e", 0.0957, 0.25, 0.7321], ["Rh", "2e", 0.2973, 0.25, 0.5319], ["Rh", "2e", 0.4924, 0.25, 0.3285], ["Rh", "2e", 0.5004, 0.25, 0.8351], ["Rh", "2e", 0.7012, 0.25, 0.1329], ["Rh", "2e", 0.8928, 0.25, 0.9287]], "relaxed_in": "r²SCAN", "starting_structure": "a calculated one from the Alexandria database"}, "values": {"filled_shells": {"V 3d": {"electrons_per_atom": 3.8, "centre_eV": -2.12, "lower_mark_eV": -4.9, "upper_mark_eV": -0.4}, "Ru 4d": {"electrons_per_atom": 7.2, "centre_eV": -3.13, "lower_mark_eV": -5.6, "upper_mark_eV": -0.8}, "Rh 4d": {"electrons_per_atom": 8.2, "centre_eV": -3.24, "lower_mark_eV": -5.3, "upper_mark_eV": -1.0}}, "states_at_the_fermi_level_per_eV_per_atom": 0.73, "mean_states_per_eV_per_atom_in_ranges_from_the_fermi_level": {"−1.5 to 0 eV": 1.06, "−0.3 to 0 eV": 0.78, "0 to 0.3 eV": 0.69, "0 to 1.5 eV": 1.13}, "shares_at_the_fermi_level_percent": {"Rh 4d": 41, "V 3d": 38, "Ru 4d": 10, "the rest": 11}, "states_at_the_fermi_level_per_eV_per_atom_of_its_element": {"V 3d": 0.93, "Ru 4d": 0.74, "Rh 4d": 0.5}}, "ground_state": {"method": "r²SCAN", "program": "our DFT code", "energy_above_hull_meV_per_atom": 41, "magnetic_order": "ferromagnetic", "kind_of_order_is_decided_in_this_method": false}, "notes_on_the_results": {"notes": ["Within 1.5 eV of the Fermi level the density of states, per eV and atom and averaged over about 0.1 eV, is highest (1.62) at the upper end of that range. Within 1.5 eV of the Fermi level it is lowest (0.68) at +0.15 eV.", "The remaining notes are on the crystal's structure and ground state.", "The magnetic order is undecided, since the lowest states are too close to rank with confidence."]}, "run_times": {"this_property": ["Our DFT code, r²SCAN single point with density of states (20 atoms, 192 k-points, 1,200-point k-mesh for the density of states, spin-polarised): 7.6 min on 16 vCPUs (Intel Xeon)."]}}